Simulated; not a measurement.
{"title": "Further dissociation, on bare Ru(0001): first WF₆ dissociates at its bond to F; then the fragment gives F to the face; and in this step the fragment gives F to the face", "sort": "further dissociation", "process": "Steps of this sort occur in chemical vapour and atomic layer deposition. These molecules and this surface are one of many combinations that were calculated for comparison, and need not be a working process.", "equation": "WF₄* → WF₃* + F*", "notation": "A star marks what is bound to the surface.", "surface": "bare Ru(0001), carrying the product of WF₆ → WF₅* + F*, and then of WF₅* → WF₄* + F*. Its W atom is bonded to three Ru of the face's own", "molecules": ["WF₆, tungsten hexafluoride"], "series": [{"series": "on several surfaces: first WF₆ dissociates at its bond to F; then the fragment gives F to the face; and in this step the fragment gives F to the face", "what_changes": "the surface", "here": "bare Ru(0001)"}, {"series": "on bare Ru(0001): WF₆ loses one F after another, the first as it arrives from the gas", "what_changes": "the number of ligands already lost", "here": 2}], "method": {"slab": "The slab was cut from the bulk crystal, with 4 atomic layers. The lowest 2 are held at the bulk's places. The cell has r²SCAN+rVV10's own lattice constants. For this record DFT relaxed all but the 32 held atoms of the slab's 71 (Ru₆₄WF₆), in a periodic cell of 10.79 by 10.79 Å at 120° (1.01 nm²) that is 22.5 Å high.", "dft": "Plane-wave PAW DFT in our DFT code, with a cutoff of 570 eV (around which the plane waves fade out), a 3×3 mesh of k-points shifted from Γ by 0.5 and 0.5 of a step, Gaussian smearing of 0.2 eV and a dipole correction. Structures were converged on r²SCAN+rVV10's own forces, to 0.03 eV/Å unless a doubt says otherwise, by our optimiser, in which a learned potential only chooses the next point. Each energy is then a single point with a search for lower electronic states, magnetic ones included. The values in rev-vdW-DF2 and RPBE are such single points on r²SCAN+rVV10's structures, and not those methods' own minima or saddles. RPBE has no dispersion term, so can put a state that dispersion binds, as it does a large adsorbed molecule, far too high.", "search": "Paths were searched with the potential PET-MAD (PET-MAD-S 1.6, learned from r²SCAN without spin), with D3(BJ) added. From 12 choices of reacting atoms it relaxed 258 poses with the bonds half made, tried to climb from 34 of them to saddles, and drove the bonds from 20 other starts, and found 43 paths, repeats included. The choices were of these sorts: towards a Ru atom bonded to nine Ru and one W; towards a Ru atom bonded to nine Ru; towards a Ru atom bonded to one F, nine Ru and one W; towards a Ru atom bonded to one F and nine Ru. A second learned potential made 159 further searches for saddles. The path that is given began as the second potential's proposal. 9 of the lowest paths were then tried in DFT. The record gives one that runs downhill from the gas if there is one, and otherwise the lowest, preferring those without side reactions. Each saddle has a negative curvature in DFT, and was followed down on both sides. A lower path, or another reaction altogether, may exist.", "zero_point_terms": "They are harmonic, from the vibrations of 6 atoms at and around the reacting bonds, with all the others held. Each is for r²SCAN+rVV10's own states, and needn't suit a method whose value is between others.", "warnings": "The optimiser's points go through the program's interface for dynamics, which can warn of a trajectory's energy whenever the search jumps to an unrelated structure. A real change of electronic state at a given structure shows against its single point, and is then listed as a doubt."}, "known_errors": ["This sort of step hasn't been checked against measurements. Where 17 of our saddles' energies from the gas were set against experiments, mostly for small molecules on silicon and metals, r²SCAN+rVV10 was off by 0.38 eV on average (70% of their mean size), and too low in 16. On the same structures the error was 0.30 eV (55%) in rev-vdW-DF2, 0.28 eV (51%) in RPBE.", "In 97 random steps of this kind, searched with one potential, a second search with twice the tries found a path more than 0.1 eV lower, or one with no barrier, in 16, where barriers averaged 0.9 eV. Three slower ones hadn't ended, and neither search can find a mechanism that wasn't among its routes.", "On our structures, mostly of non-metals, VASP's single points repeated 133 of r²SCAN+rVV10's barriers to 0.008 eV on average (1% of their mean size), and 159 reaction energies to 0.012 eV (1%). A finer k-mesh moved such values by under 0.01 eV on average (under 1%), and by 0.17 eV at most.", "Energies are electronic ones, extrapolated to no smearing, with no zero-point, thermal or entropy terms and no spin–orbit coupling. They hold for this slab and coverage, and the slab's size wasn't varied for this case."], "reacting_bonds": {"site_and_mechanism": "towards a Ru atom bonded to nine Ru and one W", "bonds_to_break": ["W65–F71"], "pairs_that_the_search_drew_together": ["F71–Ru50"]}, "outcome": "One saddle was found on the path.", "values": [{"quantity": "barrier", "definition": "The energy of the saddle less that of the surface before the step.", "eV": {"r²SCAN+rVV10": 1.08, "rev-vdW-DF2": 1.08, "RPBE": 1.23}, "agreement": "The slab's 2 methods with dispersion span 0.00 eV, or 0% of r²SCAN+rVV10's value.", "zero_point_term_to_add_eV": {"r²SCAN+rVV10": -0.04}}, {"quantity": "reverse barrier", "definition": "The energy of the saddle less that of the path's end.", "eV": {"r²SCAN+rVV10": 0.19, "rev-vdW-DF2": 0.17, "RPBE": 0.11}, "agreement": "The slab's 2 methods with dispersion span 0.02 eV, or 11% of r²SCAN+rVV10's value.", "zero_point_term_to_add_eV": {"r²SCAN+rVV10": -0.01}}, {"quantity": "reaction energy", "definition": "The energy of the path's end less that of the surface before the step. It's negative where the step releases energy. The product is the minimum in which this path ends, and may not be the lowest.", "eV": {"r²SCAN+rVV10": 0.89, "rev-vdW-DF2": 0.91, "RPBE": 1.12}, "agreement": "The slab's 2 methods with dispersion agree on the sign, and span 0.02 eV, or 2% of r²SCAN+rVV10's value. RPBE, without dispersion, has the same sign as r²SCAN+rVV10.", "zero_point_term_to_add_eV": {"r²SCAN+rVV10": -0.03}}, {"quantity": "reaction energy to the lowest product found", "definition": "The same equation's energy, to the lowest product of a separate search over sites and conformers, which a learned potential proposed and DFT relaxed. No path to that product was calculated. This case's series take this value. Its route or site, before it relaxed: towards a Ru atom bonded to one F and nine Ru. In it W65 is bonded to F69, F68, F67, Ru50, Ru54, Ru55 and Ru49; F71 is bonded to Ru63, Ru51 and Ru62.", "eV": {"r²SCAN+rVV10": 0.67, "rev-vdW-DF2": 0.7, "RPBE": 0.89}, "agreement": "The slab's 2 methods with dispersion agree on the sign, and span 0.03 eV, or 4% of r²SCAN+rVV10's value. RPBE, without dispersion, has the same sign as r²SCAN+rVV10."}], "rate_constants": {"about": "log₁₀ of rates in s⁻¹ over one saddle at one site, by harmonic transition-state theory. Each takes its method's energies, and r²SCAN+rVV10's quantum vibrations of the atoms that the zero-point terms cover, with those under 50 cm⁻¹ raised to that. The spread is that of the methods with dispersion. It isn't the whole error, since tunnelling, other paths, anharmonic motion and the other atoms' entropy are left out. None is given where a barrier is too low for the theory, or from a molecule that the method binds by under 3kT. They haven't been checked against measurements, and aren't rates of growth or etching.", "tables": [{"of": "From the surface before the step over the saddle.", "rates": [{"celsius": 100, "log10_per_second": {"r²SCAN+rVV10": -1.2, "rev-vdW-DF2": -1.2, "RPBE": -3.3}, "spread_in_decades": 0.0}, {"celsius": 200, "log10_per_second": {"r²SCAN+rVV10": 1.9, "rev-vdW-DF2": 1.8, "RPBE": 0.2}, "spread_in_decades": 0.1}, {"celsius": 300, "log10_per_second": {"r²SCAN+rVV10": 3.8, "rev-vdW-DF2": 3.8, "RPBE": 2.5}, "spread_in_decades": 0.0}, {"celsius": 400, "log10_per_second": {"r²SCAN+rVV10": 5.2, "rev-vdW-DF2": 5.2, "RPBE": 4.1}, "spread_in_decades": 0.0}]}, {"of": "Backwards from the path's end over the saddle.", "rates": [{"celsius": 100, "log10_per_second": {"r²SCAN+rVV10": 10.4, "rev-vdW-DF2": 10.7, "RPBE": 11.5}, "spread_in_decades": 0.3}, {"celsius": 200, "log10_per_second": {"r²SCAN+rVV10": 10.9, "rev-vdW-DF2": 11.1, "RPBE": 11.8}, "spread_in_decades": 0.2}, {"celsius": 300, "log10_per_second": {"r²SCAN+rVV10": 11.3, "rev-vdW-DF2": 11.5, "RPBE": 12.0}, "spread_in_decades": 0.2}, {"celsius": 400, "log10_per_second": {"r²SCAN+rVV10": 11.5, "rev-vdW-DF2": 11.7, "RPBE": 12.1}, "spread_in_decades": 0.2}]}]}, "states": {"about": "All of these are r²SCAN+rVV10's, unless a key names another method. An atom's number is its place in the cell, and a bonded neighbour is any atom within about 1.3 times the sum of the covalent radii, which at a saddle can be a mere contact. Energies count from the surface before the step, with any arriving gas far away. An imaginary wavenumber is from DFT's curvature along a direction that the optimiser's model gave, so its size is a lower limit. A d band's centre is taken from 10 eV below the Fermi level to 5 eV above. The dipole is the whole cell's, and is positive where its positive end is on top.", "in_order": [{"state": "the surface before the step", "is": "a minimum", "energy_eV": 0.0, "lengths_Å": {"W65–F71": 1.84, "F71–Ru50": 3.32}, "bonded_neighbours_Å": {"Ru50": "W65 2.29, 9 Ru at 2.63 to 2.78", "W65": "F71 1.84, F67 1.85, F69 1.94, F68 1.95, Ru50 2.29, Ru55 3.13, Ru54 3.15", "F71": "W65 1.84"}, "bader_charges_e": {"Ru50": -0.28, "W65": 2.36, "F71": -0.62}, "work_function_eV": 5.47, "d_band_centres_from_the_fermi_level_eV": {"Ru50": -1.86, "W65": -1.04}, "dipole_e_Å": -0.19}, {"state": "the path's start", "is": "a minimum", "energy_eV": 0.0, "lengths_Å": {"W65–F71": 1.94, "F71–Ru50": 2.29}, "other_bonds_since_the_reactants": "Ru50–W65 and Ru54–F69 parted"}, {"state": "the saddle", "is": "a saddle", "energy_eV": 1.08, "lengths_Å": {"W65–F71": 2.62, "F71–Ru50": 2.07}, "imaginary_wavenumber_per_cm": 183, "bonded_neighbours_Å": {"Ru50": "F71 2.07, W65 2.55, 9 Ru at 2.57 to 2.96", "W65": "F69 1.88, F67 1.94, F68 1.95, Ru54 2.26, Ru50 2.55, Ru55 3.00, Ru49 3.07", "F71": "Ru50 2.07"}, "bader_charges_e": {"Ru50": 0.05, "W65": 2.04, "F71": -0.68}, "work_function_eV": 5.9, "dipole_e_Å": -0.44, "other_bonds_since_the_reactants": "Ru49–F67 formed, and Ru54–F69 parted"}, {"state": "the path's end", "is": "a minimum", "energy_eV": 0.89, "lengths_Å": {"W65–F71": 3.21, "F71–Ru50": 2.23}, "bonded_neighbours_Å": {"Ru50": "F71 2.23, W65 2.52, 9 Ru at 2.58 to 2.97", "W65": "F69 1.88, F68 1.95, F67 1.95, Ru54 2.28, Ru50 2.52, Ru55 2.91, Ru49 3.14", "F71": "Ru61 2.21, Ru50 2.23, Ru62 2.25"}, "bader_charges_e": {"Ru50": -0.01, "W65": 1.92, "F71": -0.66}, "work_function_eV": 5.93, "dipole_e_Å": -0.46, "other_bonds_since_the_reactants": "Ru49–F67, Ru61–F71 and Ru62–F71 formed, and Ru54–F69 parted"}]}, "structures": {"about": "Positions in Å of the reacting groups and the atoms that hold them, with the vacuum along +z. The slab is periodic in its plane, so two bonded atoms may be printed a cell apart. The minima and saddles are r²SCAN+rVV10's.", "the path's start": "Ru49 1.34 0.78 12.31; Ru50 -0.05 3.09 12.33; Ru54 2.73 3.08 12.46; Ru55 1.33 5.49 12.31; Ru61 -1.36 0.80 12.29; Ru62 -2.72 3.11 12.30; W65 2.10 3.51 14.62; F67 2.26 1.91 15.53; F68 1.47 5.35 14.52; F69 3.58 4.19 15.47; F71 0.19 3.16 14.61", "the saddle": "Ru49 1.34 0.78 12.35; Ru50 -0.15 3.08 12.36; Ru54 2.81 3.10 12.41; Ru55 1.33 5.45 12.33; Ru61 -1.37 0.78 12.29; Ru62 -2.72 3.13 12.30; W65 1.53 3.17 14.27; F67 1.30 1.27 14.59; F68 1.28 5.08 14.52; F69 2.34 3.23 15.96; F71 -1.04 2.71 14.19", "the path's end": "Ru49 1.36 0.80 12.35; Ru50 -0.13 3.09 12.39; Ru54 2.84 3.10 12.39; Ru55 1.34 5.46 12.34; Ru61 -1.39 0.80 12.29; Ru62 -2.71 3.10 12.29; W65 1.55 3.29 14.26; F67 1.24 1.38 14.56; F68 1.42 5.21 14.53; F69 2.18 3.24 16.03; F71 -1.47 2.24 13.96"}, "run_times": ["search for the lowest product with the learned potential PET-MAD and D3(BJ), 3 runs (71 atoms): 310 to 480 s each on 16 vCPUs (AMD EPYC, Intel Xeon).", "first guesses at the step's saddles with the learned potential PET-MAD and D3(BJ), 3 runs (71 atoms): 193 to 375 s each on 16 vCPUs (AMD EPYC, Intel Xeon).", "relaxations with a learned potential, and not DFT, 3 runs (71 atoms): 16 to 62 s each on one shared H100.", "checks of the proposed structures with the learned potential PET-MAD and D3(BJ), 4 runs (71 atoms): 22 to 97 s each on 8 vCPUs (AMD EPYC, Intel Xeon).", "r²SCAN+rVV10 relaxation in our DFT code, with the learned potential PET-MAD choosing the steps, 15 runs (64 to 71 atoms): 160 to 1,281 s each on 16 vCPUs (AMD EPYC, Intel Xeon, Intel Xeon 6975P-C).", "r²SCAN+rVV10 single point in our DFT code, with a search for lower electronic states, 18 runs (64 to 71 atoms): 832 to 2,942 s each on 16 vCPUs (AMD EPYC, Intel Xeon, Intel Xeon 6975P-C).", "r²SCAN+rVV10 relaxation of a molecule in our DFT code, with the learned potential PET-MAD choosing the steps (7 atoms): 19 s on 8 vCPUs (AMD EPYC).", "r²SCAN+rVV10 single point of a molecule in our DFT code, with a search for lower electronic states (7 atoms): 31 s on 8 vCPUs (AMD EPYC).", "search for the step's paths with the learned potential PET-MAD and D3(BJ) (71 atoms): 2,573 s on 16 vCPUs (Intel Xeon).", "searches for saddles and their ends with a learned potential, and not DFT, 3 runs (71 atoms): 9 to 138 s each on one shared H100.", "turning groups about their bonds, with no energies: 2 s on 4 vCPUs (Intel Xeon).", "r²SCAN+rVV10 search for saddles and their ends in our DFT code, with the learned potential PET-MAD choosing the steps (71 atoms): 16,662 s on 16 vCPUs (Intel Xeon).", "rev-vdW-DF2 single point in our DFT code, with a search for lower electronic states, 2 runs (71 atoms): 369 to 583 s each on 16 vCPUs (AMD EPYC, Intel Xeon).", "RPBE single point in our DFT code, with a search for lower electronic states, 2 runs (71 atoms): 275 to 573 s each on 16 vCPUs (AMD EPYC, Intel Xeon).", "rev-vdW-DF2 single points on 2 structures in our DFT code, with a search for lower electronic states (71 atoms): 1,142 s on 16 vCPUs (Intel Xeon).", "RPBE single points on 2 structures in our DFT code, with a search for lower electronic states (71 atoms): 1,728 s on 16 vCPUs (Intel Xeon).", "r²SCAN+rVV10 force constants by finite differences in our DFT code, 3 runs (71 atoms): 1,295 to 2,216 s each on 16 vCPUs (AMD EPYC, Intel Xeon)."]}